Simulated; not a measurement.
{"material": "Mg(0001) on B-ended AlB₂(10−14) (aluminium diboride structure)", "family": "metal films on ceramics with which they would react", "design": {"metal": "Mg(0001)", "substrate": "AlB2(10-14):B"}, "interface": "Mg(0001) on B-ended AlB₂(10−14) (aluminium diboride structure)", "metal_structure": "hcp", "model": "A clean film on a clean face, at 0 K. It is strained to a common cell with at least six of its atoms to a layer, and never to a smaller one or a multiple of that, even where the two lattices match, so it usually meets the face at many different sites. The work of adhesion is the work to part them, or twice the metal's surface energy if that is less. The contact angle follows from it by the Young–Dupré equation.", "method": "r²SCAN+rVV10 with PAW at 450 eV, in the DFT code. The learned potential PET-MAD searched for the face's reconstruction and the film's placing, and DFT relaxed the lowest that it found, with the ceramic's lower half held and the film's outer layers rigid. There is no dipole correction. Each material's crystal and surface energy, and an insulator's band edges, were calculated once beforehand, and aren't among this design's timed runs.", "check_against_measurements": {"summary": "This method failed its check. On 45 pairs that would react, changes in the work of adhesion were 1.3 J/m² from those of liquid drops, mostly read at second hand, where 0.45 was allowed and predicting none gives 0.94. Under half of the large changes had the right sign. The drops' works were divided by 0.78, for temperature. A real drop lies on the products of its reaction, while this film lies on the unreacted crystal. The angle was not scored, and the height and any barrier are unchecked.", "properties": {}}, "known_limit": "The work to part is the strained film's, while the metal's surface energy is the unstrained one. The contact angle, the cap on the work of adhesion and any interface energy therefore mix the two, and may be biased where the strain changes the film's area by over 5%, as it does in this cell. The size of that bias wasn't calculated.", "warnings": ["This face's ending names its highest atoms, or an ionic crystal's highest cation, which needn't make up its whole outer plane."], "caution": "Some of these results are doubtful; see the notes after them.", "work_of_adhesion_J_per_m2": 1.33, "work_to_part_J_per_m2": 2.11, "work_to_part_before_sides_relax_J_per_m2": 2.62, "work_to_part_by_PET_MAD_J_per_m2": 2.03, "given_back_as_sides_relax_J_per_m2": {"film": 0.39, "ceramic": 0.13}, "contact_angle_degrees": 0, "metal_surface_energy_J_per_m2": 0.66, "ceramic_surface_energy_mean_of_both_faces_J_per_m2": 1.82, "first_layer_above_highest_ceramic_atom_angstrom": 1.45, "first_layer_to_nearest_ceramic_atom": {"Mg–B": {"least_angstrom": 2.33, "mean_angstrom": 2.78, "film_atoms": 14, "film_atoms_near_the_least": 10, "near_means_within_angstrom": 0.35}, "Mg–Al": {"least_angstrom": 2.74, "mean_angstrom": 3.04, "film_atoms": 14, "film_atoms_near_the_least": 10, "near_means_within_angstrom": 0.35}}, "in_the_top_angstrom_of_a_cell_of_the_bare_face": "4 B and 2 Al", "area_angstrom2": 130.2, "film_principal_strains": [0.0468, 0.0117], "angle_as_laid_between_film_shortest_in_plane_bond_and_face_shortest_repeat_degrees": 13.6, "k_mesh": [3, 2, 1], "crystals": ["AlB₂ is indexed in P6/mmm, with a = 2.994 Å, c = 3.259 Å, as DFT relaxed it. It started from the Materials Project's entry mp-944, which PET-MAD relaxed first."], "structure_relaxed_by_PET_MAD": {"cell_angstrom": [[8.077, -7.866, 0.0], [5.777, 10.488, 0.0], [0.0, 0.0, 28.417]], "elements": ["B", "B", "B", "B", "B", "B", "B", "B", "Al", "Al", "Al", "Al", "B", "B", "B", "B", "B", "B", "B", "B", "Al", "Al", "Al", "Al", "B", "B", "B", "B", "B", "B", "B", "B", "Al", "Al", "Al", "Al", "B", "B", "B", "B", "B", "B", "B", "B", "Al", "Al", "Al", "Al", "B", "B", "B", "B", "B", "B", "B", "B", "Al", "Al", "Al", "Al", "B", "B", "B", "B", "B", "B", "B", "B", "Al", "Al", "Al", "Al", "B", "B", "B", "B", "B", "B", "B", "B", "Al", "Al", "Al", "Al", "B", "B", "B", "B", "B", "B", "B", "B", "Al", "Al", "Al", "Al", "B", "B", "B", "B", "B", "B", "B", "B", "Al", "Al", "Al", "Al", "B", "B", "B", "B", "B", "B", "B", "B", "Al", "Al", "Al", "Al", "B", "B", "B", "B", "B", "B", "B", "B", "Al", "Al", "Al", "Al", "Mg", "Mg", "Mg", "Mg", "Mg", "Mg", "Mg", "Mg", "Mg", "Mg", "Mg", "Mg", "Mg", "Mg", "Mg", "Mg", "Mg", "Mg", "Mg", "Mg", "Mg", "Mg", "Mg", "Mg", "Mg", "Mg", "Mg", "Mg", "Mg", "Mg", "Mg", "Mg", "Mg", "Mg", "Mg", "Mg", "Mg", "Mg", "Mg", "Mg", "Mg", "Mg", "Mg", "Mg", "Mg", "Mg", "Mg", "Mg", "Mg", "Mg", "Mg", "Mg", "Mg", "Mg", "Mg", "Mg"], "positions_angstrom": [[10.48, 1.079, 13.626], [9.108, -1.553, 13.611], [7.663, -4.166, 13.648], [11.945, 3.713, 13.647], [10.514, -0.628, 13.473], [9.116, -3.266, 13.476], [7.64, -5.882, 13.49], [11.925, 1.998, 13.491], [7.258, 2.829, 13.122], [5.803, 0.205, 13.18], [4.306, -2.433, 13.199], [8.61, 5.428, 13.171], [2.518, 3.767, 13.034], [1.038, 1.151, 13.025], [5.345, 9.021, 13.03], [3.928, 6.405, 13.02], [3.948, 4.689, 12.767], [2.497, 2.058, 12.774], [1.024, -0.564, 12.77], [5.353, 7.309, 12.752], [8.676, 0.357, 12.556], [7.258, -2.256, 12.554], [5.794, -4.861, 12.552], [10.157, 2.966, 12.438], [5.384, 3.88, 12.225], [3.942, 1.245, 12.243], [2.476, -1.376, 12.232], [6.801, 6.5, 12.213], [5.375, 2.167, 11.934], [3.917, -0.459, 11.924], [8.242, 7.411, 11.915], [6.805, 4.796, 11.914], [11.581, 0.461, 11.735], [10.163, -2.158, 11.732], [8.703, -4.782, 11.743], [13.029, 3.098, 11.743], [6.812, 1.368, 11.387], [5.374, -1.261, 11.434], [9.702, 6.606, 11.435], [8.255, 3.993, 11.397], [8.247, 2.287, 11.114], [6.805, -0.334, 11.13], [5.358, -2.959, 11.137], [9.692, 4.911, 11.129], [3.512, 3.203, 10.981], [2.056, 0.578, 10.972], [6.38, 8.442, 10.971], [4.952, 5.821, 10.994], [9.689, 1.496, 10.613], [8.246, -1.123, 10.627], [6.802, -3.747, 10.634], [11.136, 4.124, 10.618], [9.689, -0.211, 10.395], [8.243, -2.831, 10.41], [6.805, -5.453, 10.417], [11.136, 2.413, 10.392], [6.35, 3.337, 10.11], [4.91, 0.706, 10.113], [3.466, -1.915, 10.116], [7.792, 5.956, 10.115], [11.142, -1.008, 9.908], [9.698, -3.63, 9.926], [8.254, -6.251, 9.923], [12.588, 1.614, 9.918], [3.065, 5.149, 9.646], [1.622, 2.528, 9.657], [0.179, -0.094, 9.656], [4.509, 7.772, 9.645], [7.81, 0.825, 9.365], [6.365, -1.797, 9.365], [4.921, -4.419, 9.365], [9.254, 3.447, 9.365], [4.493, 4.36, 9.106], [3.049, 1.738, 9.106], [1.605, -0.884, 9.106], [5.937, 6.982, 9.106], [4.492, 2.652, 8.849], [3.047, 0.03, 8.849], [7.38, 7.896, 8.849], [5.936, 5.274, 8.849], [10.698, 0.943, 8.588], [9.254, -1.679, 8.588], [7.81, -4.301, 8.588], [12.142, 3.565, 8.588], [5.94, 1.853, 8.339], [4.496, -0.769, 8.339], [8.829, 7.098, 8.339], [7.385, 4.475, 8.339], [7.359, 2.78, 8.02], [5.915, 0.158, 8.02], [4.47, -2.464, 8.02], [8.803, 5.403, 8.02], [2.59, 3.701, 7.814], [1.145, 1.079, 7.814], [5.478, 8.946, 7.814], [4.034, 6.323, 7.814], [8.831, 1.971, 7.564], [7.386, -0.651, 7.564], [5.942, -3.273, 7.564], [10.275, 4.594, 7.564], [8.83, 0.263, 7.35], [7.386, -2.359, 7.35], [5.941, -4.981, 7.35], [10.274, 2.885, 7.35], [5.578, 3.767, 6.724], [4.134, 1.145, 6.724], [2.689, -1.477, 6.724], [7.022, 6.39, 6.724], [10.274, -0.532, 6.796], [8.83, -3.154, 6.796], [7.386, -5.776, 6.796], [11.719, 2.09, 6.796], [11.702, 0.391, 6.53], [10.258, -2.231, 6.53], [8.814, -4.853, 6.53], [13.146, 3.013, 6.53], [6.991, 1.277, 6.093], [5.546, -1.346, 6.093], [4.102, -3.968, 6.093], [8.435, 3.899, 6.093], [3.682, 4.81, 6.08], [2.238, 2.187, 6.08], [0.793, -0.435, 6.08], [5.126, 7.432, 6.08], [3.626, 3.132, 5.984], [2.181, 0.51, 5.984], [6.514, 8.376, 5.984], [5.07, 5.754, 5.984], [9.883, 1.391, 5.5], [8.439, -1.231, 5.5], [6.995, -3.853, 5.5], [11.328, 4.013, 5.5], [15.819, -7.006, 15.255], [10.991, -2.534, 14.951], [12.19, 0.137, 15.011], [10.257, 2.923, 15.254], [15.319, -3.659, 15.497], [15.216, -0.019, 14.24], [13.712, 2.702, 15.004], [12.151, 5.413, 15.428], [17.452, -1.356, 15.612], [16.762, 2.695, 14.219], [15.258, 5.294, 14.996], [7.975, -2.429, 15.436], [19.042, 1.37, 15.572], [12.595, -5.127, 14.281], [9.32, -0.633, 17.688], [13.23, -4.569, 17.582], [12.384, -1.44, 17.69], [11.566, 1.756, 17.8], [16.451, -5.364, 17.831], [15.47, -2.049, 17.92], [14.599, 0.998, 17.46], [13.735, 4.209, 17.792], [18.556, -3.013, 17.872], [17.617, 0.4, 17.987], [16.859, 3.5, 17.347], [10.062, -3.79, 17.72], [12.537, 7.35, 17.921], [14.26, -7.703, 17.912], [15.957, -7.142, 20.355], [11.918, -3.208, 20.355], [11.013, -0.024, 20.355], [10.108, 3.159, 20.355], [15.052, -3.958, 20.355], [14.146, -0.774, 20.355], [13.24, 2.41, 20.355], [12.335, 5.594, 20.355], [17.279, -1.523, 20.355], [16.374, 1.661, 20.355], [15.468, 4.845, 20.355], [8.786, -2.459, 20.355], [19.506, 0.912, 20.355], [12.824, -6.392, 20.355], [9.226, -0.586, 22.917], [13.265, -4.52, 22.917], [12.359, -1.336, 22.917], [11.454, 1.848, 22.917], [16.398, -5.269, 22.917], [15.492, -2.085, 22.917], [14.587, 1.099, 22.917], [13.681, 4.283, 22.917], [18.625, -2.834, 22.917], [17.72, 0.35, 22.917], [16.814, 3.534, 22.917], [10.132, -3.77, 22.917], [12.776, 7.467, 22.917], [14.17, -7.704, 22.917]]}, "structure_relaxed_by_DFT": {"cell_angstrom": [[8.077, -7.866, 0.0], [5.777, 10.488, 0.0], [0.0, 0.0, 28.417]], "elements": ["B", "B", "B", "B", "B", "B", "B", "B", "Al", "Al", "Al", "Al", "B", "B", "B", "B", "B", "B", "B", "B", "Al", "Al", "Al", "Al", "B", "B", "B", "B", "B", "B", "B", "B", "Al", "Al", "Al", "Al", "B", "B", "B", "B", "B", "B", "B", "B", "Al", "Al", "Al", "Al", "B", "B", "B", "B", "B", "B", "B", "B", "Al", "Al", "Al", "Al", "B", "B", "B", "B", "B", "B", "B", "B", "Al", "Al", "Al", "Al", "B", "B", "B", "B", "B", "B", "B", "B", "Al", "Al", "Al", "Al", "B", "B", "B", "B", "B", "B", "B", "B", "Al", "Al", "Al", "Al", "B", "B", "B", "B", "B", "B", "B", "B", "Al", "Al", "Al", "Al", "B", "B", "B", "B", "B", "B", "B", "B", "Al", "Al", "Al", "Al", "B", "B", "B", "B", "B", "B", "B", "B", "Al", "Al", "Al", "Al", "Mg", "Mg", "Mg", "Mg", "Mg", "Mg", "Mg", "Mg", "Mg", "Mg", "Mg", "Mg", "Mg", "Mg", "Mg", "Mg", "Mg", "Mg", "Mg", "Mg", "Mg", "Mg", "Mg", "Mg", "Mg", "Mg", "Mg", "Mg", "Mg", "Mg", "Mg", "Mg", "Mg", "Mg", "Mg", "Mg", "Mg", "Mg", "Mg", "Mg", "Mg", "Mg", "Mg", "Mg", "Mg", "Mg", "Mg", "Mg", "Mg", "Mg", "Mg", "Mg", "Mg", "Mg", "Mg", "Mg"], "positions_angstrom": [[10.441, 1.088, 13.61], [9.074, -1.546, 13.598], [7.642, -4.168, 13.613], [11.922, 3.712, 13.609], [10.491, -0.623, 13.459], [9.094, -3.264, 13.463], [7.621, -5.884, 13.475], [11.903, 1.998, 13.471], [7.237, 2.796, 13.152], [5.793, 0.234, 13.218], [4.267, -2.441, 13.194], [8.59, 5.414, 13.182], [2.505, 3.762, 13.027], [1.031, 1.139, 13.032], [5.328, 9.012, 13.031], [3.913, 6.401, 13.011], [3.939, 4.683, 12.771], [2.49, 2.049, 12.793], [1.016, -0.575, 12.792], [5.344, 7.302, 12.754], [8.688, 0.323, 12.448], [7.217, -2.261, 12.582], [5.795, -4.873, 12.52], [10.141, 2.971, 12.42], [5.38, 3.873, 12.241], [3.933, 1.24, 12.257], [2.464, -1.383, 12.251], [6.796, 6.49, 12.233], [5.359, 2.168, 11.915], [3.904, -0.459, 11.921], [8.229, 7.408, 11.908], [6.798, 4.788, 11.915], [11.604, 0.445, 11.749], [10.176, -2.18, 11.746], [8.722, -4.8, 11.749], [13.052, 3.079, 11.752], [6.788, 1.375, 11.364], [5.352, -1.254, 11.417], [9.683, 6.612, 11.41], [8.238, 3.998, 11.371], [8.234, 2.291, 11.117], [6.79, -0.333, 11.144], [5.35, -2.955, 11.15], [9.683, 4.914, 11.13], [3.511, 3.198, 10.994], [2.059, 0.572, 10.987], [6.382, 8.436, 10.985], [4.956, 5.81, 11.015], [9.687, 1.496, 10.623], [8.239, -1.129, 10.64], [6.798, -3.747, 10.649], [11.134, 4.122, 10.633], [9.684, -0.213, 10.393], [8.238, -2.833, 10.415], [6.799, -5.453, 10.412], [11.13, 2.412, 10.392], [6.325, 3.348, 10.092], [4.884, 0.719, 10.098], [3.444, -1.899, 10.098], [7.77, 5.967, 10.095], [11.137, -1.009, 9.919], [9.691, -3.629, 9.927], [8.248, -6.253, 9.926], [12.581, 1.613, 9.921], [3.059, 5.149, 9.652], [1.616, 2.527, 9.655], [0.172, -0.094, 9.655], [4.502, 7.772, 9.652], [7.81, 0.825, 9.365], [6.365, -1.797, 9.365], [4.921, -4.419, 9.365], [9.254, 3.447, 9.365], [4.493, 4.36, 9.106], [3.049, 1.738, 9.106], [1.605, -0.884, 9.106], [5.937, 6.982, 9.106], [4.492, 2.652, 8.849], [3.047, 0.03, 8.849], [7.38, 7.896, 8.849], [5.936, 5.274, 8.849], [10.698, 0.943, 8.588], [9.254, -1.679, 8.588], [7.81, -4.301, 8.588], [12.142, 3.565, 8.588], [5.94, 1.853, 8.339], [4.496, -0.769, 8.339], [8.829, 7.098, 8.339], [7.385, 4.475, 8.339], [7.359, 2.78, 8.02], [5.915, 0.158, 8.02], [4.47, -2.464, 8.02], [8.803, 5.403, 8.02], [2.59, 3.701, 7.814], [1.145, 1.079, 7.814], [5.478, 8.946, 7.814], [4.034, 6.323, 7.814], [8.831, 1.971, 7.564], [7.386, -0.651, 7.564], [5.942, -3.273, 7.564], [10.275, 4.594, 7.564], [8.83, 0.263, 7.35], [7.386, -2.359, 7.35], [5.941, -4.981, 7.35], [10.274, 2.885, 7.35], [5.578, 3.767, 6.724], [4.134, 1.145, 6.724], [2.689, -1.477, 6.724], [7.022, 6.39, 6.724], [10.274, -0.532, 6.796], [8.83, -3.154, 6.796], [7.386, -5.776, 6.796], [11.719, 2.09, 6.796], [11.702, 0.391, 6.53], [10.258, -2.231, 6.53], [8.814, -4.853, 6.53], [13.146, 3.013, 6.53], [6.991, 1.277, 6.093], [5.546, -1.346, 6.093], [4.102, -3.968, 6.093], [8.435, 3.899, 6.093], [3.682, 4.81, 6.08], [2.238, 2.187, 6.08], [0.793, -0.435, 6.08], [5.126, 7.432, 6.08], [3.626, 3.132, 5.984], [2.181, 0.51, 5.984], [6.514, 8.376, 5.984], [5.07, 5.754, 5.984], [9.883, 1.391, 5.5], [8.439, -1.231, 5.5], [6.995, -3.853, 5.5], [11.328, 4.013, 5.5], [16.145, -7.161, 15.162], [11.049, -2.553, 14.989], [12.128, 0.168, 15.068], [10.166, 3.083, 15.212], [15.181, -3.586, 15.457], [15.172, -0.037, 14.316], [13.669, 2.713, 15.032], [12.164, 5.443, 15.421], [17.462, -1.382, 15.622], [16.76, 2.662, 14.27], [15.262, 5.278, 15.02], [8.104, -2.486, 15.494], [19.181, 1.262, 15.534], [12.58, -5.154, 14.336], [9.286, -0.612, 17.718], [13.177, -4.502, 17.568], [12.355, -1.389, 17.703], [11.505, 1.804, 17.756], [16.399, -5.303, 17.743], [15.452, -1.994, 17.868], [14.568, 1.034, 17.463], [13.712, 4.245, 17.772], [18.555, -2.985, 17.847], [17.603, 0.473, 17.918], [16.865, 3.534, 17.328], [10.034, -3.755, 17.721], [12.502, 7.39, 17.883], [14.234, -7.607, 17.804], [15.934, -7.11, 20.291], [11.895, -3.176, 20.291], [10.99, 0.008, 20.291], [10.084, 3.191, 20.291], [15.028, -3.926, 20.291], [14.123, -0.742, 20.291], [13.217, 2.442, 20.291], [12.312, 5.626, 20.291], [17.256, -1.491, 20.291], [16.35, 1.693, 20.291], [15.445, 4.877, 20.291], [8.762, -2.427, 20.291], [19.483, 0.944, 20.291], [12.801, -6.36, 20.291], [9.203, -0.554, 22.854], [13.241, -4.488, 22.854], [12.336, -1.304, 22.854], [11.43, 1.88, 22.854], [16.374, -5.237, 22.854], [15.469, -2.053, 22.854], [14.563, 1.131, 22.854], [13.658, 4.315, 22.854], [18.602, -2.802, 22.854], [17.696, 0.382, 22.854], [16.791, 3.566, 22.854], [10.108, -3.738, 22.854], [12.752, 7.499, 22.854], [14.147, -7.672, 22.854]]}, "work_of_adhesion_is_capped": "The calculated work to part is larger than the metal's own work of cohesion, so the work of adhesion is the latter. The work to part is the interface's, and a margin of under about 0.1 J/m² doesn't settle which would break first.", "notes_on_the_results": {"warnings": ["The first layer's atoms have moved sideways against one another by 0.7 Å in rms, so that layer has turned or rearranged under the rest of the film, and the results are for that structure. In PET-MAD this placing takes 2.03 J/m² to part, against a median of 1.98 for all 16.", "By PET-MAD's energies of known phases, these two would react, by 0.12 eV an atom. This is their contact before any new phase has grown."]}, "run_times": ["search of a film's placings with PET-MAD (188 atoms): 186 s on 16 vCPUs (AMD EPYC).", "r²SCAN+rVV10 relaxation of a slab, 5 runs (56 to 188 atoms): 27 to 949 s each on 16 vCPUs (Intel Xeon)."]}